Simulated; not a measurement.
{"formula": "Ti6Ni5Pd", "space_group": "C2/m", "property": "relaxed structure and formation energy", "method": {"name": "r²SCAN", "program": "dft", "known_error": "On alloys and other crystals with few anions or none in our tests, it missed measured formation enthalpies by 0.05 eV per atom and volumes by 1.5% on average. Its competing phases and elements may have used any of our builds. Put on one zero, their energies agreed within 0.13 meV per atom in nine of ten, but about one magnetic run in fifty ended in another state."}, "notes": ["A learned potential took the relaxation's first steps, and DFT finished it. No distortion of lower symmetry was looked for, except any that an order of spins or orbitals brings, so the crystal may be unstable against one.", "The hull is built from a list of measured and predicted phases of these elements, in the same method. Most of those were relaxed by a learned potential and then loosely by DFT, which in a few left the potential's cell as it was.", "In our tests the cohesive energies of 22 transition metals missed by 0.4 eV per atom on average, and a compound carries its elements' errors in proportion.", "The states at the Fermi level are averaged over about 0.1 eV.", "A label such as Ti1 counts that element's sites, in the structure's order.", "The formation energy is relative to ω-Ti (lower in r²SCAN than its usual form), ferromagnetic fcc Ni and fcc Pd (ferromagnetic in r²SCAN, unlike the real metal; the moments lower that metal by about 10 meV per Pd atom).", "Our list of phases has no other structure of this formula, so none was compared."], "caution": "Some of these results are doubtful; see the notes after them.", "values": {"formation_energy_eV_per_atom": -0.377, "energy_above_hull_meV_per_atom": 50, "cohesive_energy_eV_per_atom": 5.0, "band_gap_eV": 0.0, "states_at_fermi_level_per_eV_per_atom": 0.71, "unenhanced_sommerfeld_coefficient_mJ_per_K2_per_mol_of_atoms": 1.68, "density_g_per_cm3": 6.92, "volume_Å3_per_atom": 13.75, "magnetic_order": "antiferromagnetic", "kind_of_order_is_decided_in_this_method": false, "net_moment_μB_per_formula_unit": 0.0, "dimensions_of_bonding": 3, "is_polar": false, "nearest_neighbours_Å": {"Ti–Ni": 2.48, "Ti–Pd": 2.69}, "neighbours": {"Ti1": "6 Ni (2 at 2.48, 2 at 2.55 and 2 at 2.65 Å), 2 Pd at 2.69 Å and 6 Ti at 2.86 to 3.30 Å", "Ti2": "7 Ni at 2.52 to 2.85 Å, 6 Ti at 2.62 to 3.30 Å and 1 Pd at 2.69 Å", "Ni1": "8 Ti (4 at 2.65 and 4 at 2.67 Å), 2 Ni at 2.72 Å and 2 Pd at 2.93 Å", "Ni2": "8 Ti at 2.48 to 2.84 Å and 4 Ni (1 at 2.72, 1 at 2.74 and 2 at 2.93 Å)", "Ni3": "8 Ti (6 at 2.55 and 2 at 2.85 Å), 3 Ni (1 at 2.74 and 2 at 2.93 Å) and 1 Pd at 2.75 Å", "Pd": "8 Ti at 2.69 Å and 4 Ni (2 at 2.75 and 2 at 2.93 Å)"}, "lowest_mixture_of_other_formulas": [{"formula": "TiNi", "space_group": "Cmcm", "share_of_atoms": 0.667, "formation_energy_eV_per_atom": -0.4, "structure_is_from": "the Materials Project"}, {"formula": "Ti2Ni2Pd", "space_group": "P4/mbm", "share_of_atoms": 0.208, "formation_energy_eV_per_atom": -0.498, "structure_is_from": "Alexandria"}, {"formula": "Ti2Pd", "space_group": "I4/mmm", "share_of_atoms": 0.125, "formation_energy_eV_per_atom": -0.453, "structure_is_from": "the Materials Project"}], "energy_above_that_mixture_meV_per_atom": 50}, "structure": {"cell": {"a": 13.328, "b": 5.867, "c": 4.471, "beta": 109.36}, "sites": [["Ti", "4g", 0, 0.2436, 0], ["Ti", "8j", 0.1779, 0.2464, 0.7176], ["Ni", "2c", 0, 0, 0.5], ["Ni", "4i", 0.1579, 0, 0.2406], ["Ni", "4i", 0.3392, 0, 0.7586], ["Pd", "2d", 0, 0.5, 0.5]], "relaxed_in": "r²SCAN", "before_relaxation": {"source": "a calculated one from the Alexandria database", "space_group": "Immm", "cell": {"a": 4.203, "b": 6.167, "c": 13.016}, "sites": [["Ti", "4g", 0, 0.2416, 0], ["Ti", "8l", 0, 0.2553, 0.3258], ["Ni", "2b", 0, 0.5, 0.5], ["Ni", "4i", 0, 0, 0.1517], ["Ni", "4j", 0.5, 0, 0.345], ["Pd", "2c", 0.5, 0.5, 0]]}}, "notes_on_the_results": {"notes": ["The crystal's relaxation began in space group Immm with 12 atoms in the primitive cell, and didn't keep that symmetry.", "The magnetic order is undecided, since the lowest states are too close to rank with confidence. DFT often gives a metal weak moments that the real one lacks, so this one's may not be real."]}, "run_times": {"relaxation_and_ground_state": ["The learned potential PET-OMat, first guess at the structure, which DFT may not use (12 atoms): 12 s on 4 vCPUs (AMD EPYC).", "r²SCAN single point, 13 runs (12 atoms): from 12 s (192 k-points, light settings) to 67 s (192 k-points, spin-polarised, light settings) on 4 vCPUs, summing to 7.7 min.", "r²SCAN single point, 22 runs (spin-polarised): from 10 s (12 atoms, 192 k-points, light settings) to 1.8 min (24 atoms, 120 k-points, light settings) on 16 vCPUs, summing to 13 min.", "r²SCAN relaxation, 10 runs (spin-polarised): from 11 s (12 atoms, 240 k-points, 2 steps) to 2.6 min (24 atoms, 288 k-points, 8 steps) on 16 vCPUs, summing to 11 min.", "r²SCAN single point (24 atoms, 96 k-points, spin-polarised, light settings): 2.0 min on 16 vCPUs (AMD EPYC).", "r²SCAN single point with band energies, 2 runs (12 atoms, 576 k-points, bands at 341 k-points, spin-polarised): 70 to 77 s each on 16 vCPUs (AMD EPYC).", "Together these used 8.2 vCPU-hours."]}}